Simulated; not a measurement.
{"case": "Sc in place of Ti at the interface of Ti₃SiC₂(0001) on 4H-SiC(0001)", "method": "The results below are calculated by density functional theory, and not measured. Each follows the name of its functional. The learned potential PET-MAD relaxed 25 starting structures. From its lowest and displacements of the best, r²SCAN in our DFT code (PAW, 500 eV, Gaussian smearing of 0.1 eV) relaxed 7 to 0.02 eV/Å on a shifted 4×4 k-mesh, and gave the listed sites' values on 8×8. The slab has a dipole correction. Its two ends are held, at the distance that PET-MAD's relaxation or else the clean cell gave, unless r²SCAN's stress across it was over 0.3 GPa and so reset that. HSE06, also in our DFT code, ran on the whole cell at r²SCAN's structures. Its value is its difference from r²SCAN on 5×5, added to r²SCAN's. Taking that on 4×4 instead moves the energies and shifts that are given by up to 0.01 eV. For 2 of HSE06's sites our DFT code warned that a state with a gap or unpaired electrons might lie lower, which wasn't pursued. Band edges are the bulk crystal's in the same functional, placed in the cell by the potential at its atoms. For the lower density, only each region's lowest site, and any undistorted rival of a distorted one, were relaxed again by r²SCAN in a wider cell, with spin where they had it and values on 3×3. The meshes leave a change of under about 0.03 eV between the densities unresolved. A site has spin only where a moment is given. Nothing has spin–orbit coupling.", "check_against_measurements": "Too few measurements were found to check this method on compounds: r²SCAN missed 5 measured shifts of the barrier, all but one by hydrogen at an unknown density, by 0.06 eV (root mean square), against 0.14 eV for guessing no change. At contacts on Si and Ge the same method failed its checks of both segregation energies and shifts. No measurement tested a segregation or partition energy at a contact on a compound, which site is lowest, the barriers themselves, or any value in HSE06 or at the lower density.", "numerical_checks": "In 24 cases at contacts, r²SCAN single points in VASP came within 0.08 eV of our DFT code's for one segregation energy each and any shift, and a finer k-mesh moved those by up to 0.04 eV. A longer search found no lower site for that energy but for a form of Se in Si that only a dense sheet can take. A slab thinner by a fifth moved four dopants' energies at one contact by up to 0.07 eV from the semiconductor's interior and 0.13 eV from the metal's.", "limits": "This is one ordered interface at 0 K, with one dopant atom in each cell. It has no steps, dislocations, vacancies, clusters or second phases, which can dominate a real sample, and nothing tests whether so much of the dopant would dissolve.", "interface": "Calculated figures here are r²SCAN's, unless another method is named. Ti₃SiC₂ (MAX phase, space group P6_3/mmc, with a = 3.07 and c = 17.68 Å before straining) is laid with its (0001) face on 4H-SiC(0001), and its [1 0 −1 0] direction along the semiconductor's [1 0 −1 0]. The semiconductor has r²SCAN's own lattice, and the contact is strained to fit it, by +0.3% both along that direction and across it. This orientation was picked because it fits a small cell, and needn't be the one in which a real film grows. The 4H-SiC ends in a plane of 4 Si. The next plane has 4 Ti, and the one over it 4 C. The bonds from the semiconductor to the contact, up to 1.2 times the sum of the covalent radii, are 12 Si–Ti of 2.72 Å and 4 C–Ti of 2.70 Å. The contact's interior is taken around its first Si plane, and so has only the Ti sites next to Si. The slab has 23 Å of the semiconductor under 16 Å of the contact. The contact's far face is held on the strained crystal's sites, and is covered by 4 hydrogen atoms, since it turned magnetic when bare. Hydrogen closes every bond of the semiconductor's far face. A thick or doped crystal would screen the semiconductor's polarisation, but this slab doesn't, so an electron's energy falls by 0.024 eV for each Å of depth. The learned potential PET-MAD searched over where the contact begins and how the two lie, and r²SCAN relaxed 3 of its lowest structures. The lowest of those was taken, with chemical potentials in the middle of their range. Short anneals with that potential then found no lower arrangement of the same atoms. The search may have missed a lower structure, and kept only abrupt ones, so any mixing or further reaction of the two crystals is left out. The structure wasn't compared with a measured one.", "definitions": "The segregation energy is that of the cell with Sc on the lowest site found at the interface, less that with it on the lowest found in one side's interior, both in place of Ti. It is negative where the dopant prefers the interface, which reaches from about 2.6 Å under the boundary to 4.1 Å over it. The boundary is the height at which 4H-SiC, below, meets Ti₃SiC₂. The energies in sites count from that lowest site at the interface. Every cell is neutral and has one dopant, so in an interior too the dopants form a sheet. Its carriers can pass to the other side, 1 to 2 nm away, so that reference isn't a bulk crystal's at a set Fermi level. The shift is the doped cell's barrier for electrons less the clean cell's, from the electrostatic potential at the deep atoms of each side, so that it includes any band bending in the first 1 to 2 nm. The barrier for holes changes by as much the other way. A barrier lies between the Fermi level and a band edge of bulk 4H-SiC, and is negative where the Fermi level is in that band. It wasn't tried in place of C or Si or as an interstitial, where it may lie lower.", "warnings": ["Some of these results are doubtful; see the notes after them."], "dopant_density_in_1e14_per_cm2": 3.05, "segregation_energy_eV": {"from the interior of Ti₃SiC₂": {"r2SCAN": 0.11, "HSE06": 0.1}}, "electron_barrier_shift_eV": {"r2SCAN": 0.14, "HSE06": 0.13}, "lowest_site_at_the_interface": {"relaxed_in": "r2SCAN", "place": "the first atomic layer of Ti₃SiC₂", "sort": "in place of Ti", "height_over_the_boundary_A": 0.9, "neighbours": "4 C at 2.21 to 2.66 Å, 3 Si at 2.73 to 2.74 Å and 9 Ti at 3.07 to 3.08 Å", "replaces_atom": 87}, "barriers_eV": {"r2SCAN": {"clean": {"for electrons": 1.03, "for holes": 1.57}, "doped": {"for electrons": 1.17, "for holes": 1.43}}, "HSE06": {"clean": {"for electrons": 1.17, "for holes": 1.96}, "doped": {"for electrons": 1.3, "for holes": 1.83}}}, "at_a_lower_density_in_r2SCAN": {"dopant_density_in_1e14_per_cm2": 0.76, "segregation_energy_eV": {"from the interior of Ti₃SiC₂": 0.12}, "electron_barrier_shift_eV": 0.04, "neighbours_at_the_interface": "4 C at 2.20 to 2.62 Å, 3 Si at 2.71 Å and 9 Ti at 3.04 to 3.09 Å"}, "sites": [{"relaxed_in": "r2SCAN", "place": "the first atomic layer of Ti₃SiC₂", "sort": "in place of Ti", "height_over_the_boundary_A": 0.9, "neighbours": "4 C at 2.21 to 2.66 Å, 3 Si at 2.73 to 2.74 Å and 9 Ti at 3.07 to 3.08 Å", "replaces_atom": 87, "counts_as_the_interface": true, "energy_eV": {"r2SCAN": 0.0, "HSE06": 0.0}, "electron_barrier_shift_eV": {"r2SCAN": 0.14, "HSE06": 0.13}}, {"relaxed_in": "r2SCAN", "place": "the third atomic layer of Ti₃SiC₂", "sort": "in place of Ti", "height_over_the_boundary_A": 3.4, "neighbours": "6 C at 2.24 to 2.26 Å and 12 Ti at 2.99 to 3.08 Å", "replaces_atom": 85, "counts_as_the_interface": true, "energy_eV": {"r2SCAN": 0.5}, "electron_barrier_shift_eV": {"r2SCAN": 0.08}}, {"relaxed_in": "r2SCAN", "place": "the interior of Ti₃SiC₂", "sort": "in place of Ti", "height_over_the_boundary_A": 9.7, "neighbours": "3 C at 2.21 to 2.22 Å, 3 Si at 2.76 Å and 9 Ti at 3.08 to 3.10 Å", "replaces_atom": 105, "counts_as_the_interface": false, "energy_eV": {"r2SCAN": -0.11, "HSE06": -0.1}}], "change_in_an_electrons_potential_energy": {"about": "In r²SCAN, with the dopant on that lowest site: the median over the other atoms in slices of 4 Å, against the deep atoms of 4H-SiC.", "height_over_the_boundary_A": [-24, -22, -18, -14, -10, -6, -2, 2, 6, 10, 13, 17], "eV": [0.0, 0.0, 0.0, 0.0, 0.0, 0.01, 0.02, -0.14, -0.1, -0.13, -0.14, -0.14]}, "structures": {"about": "Cartesian positions in Å, both relaxed in r²SCAN. The doped one has the lowest site at the interface, and began from PET-MAD's relaxed structure. Atoms count from 1.", "cell": [[6.1552, 0.0, 0.0], [-3.0776, 5.3306, 0.0], [0.0, 0.0, 56.535]], "boundary_z": 31.9, "held_atoms": [1, 2, 9, 10, 17, 18, 25, 26, 33, 34, 35, 36, 109, 110, 116, 117, 123, 124, 130, 131, 133, 134, 135, 136], "clean": ["C -0.002 3.566 7.616", "Si 1.537 4.454 8.207", "C 1.536 4.454 10.091", "Si -0.002 0.012 10.726", "C -0.003 0.012 12.617", "Si 1.536 4.454 13.245", "C 1.536 4.454 15.129", "Si -0.003 3.566 15.763", "C 1.537 0.900 7.616", "Si 3.075 1.789 8.207", "C 3.075 1.789 10.091", "Si -1.541 2.677 10.726", "C -1.541 2.677 12.617", "Si 3.075 1.789 13.245", "C 3.075 1.789 15.129", "Si 1.536 0.900 15.763", "C 3.075 3.566 7.616", "Si -1.541 4.454 8.207", "C -1.541 4.454 10.091", "Si 3.075 0.012 10.726", "C 3.075 0.012 12.617", "Si -1.541 4.454 13.245", "C -1.541 4.454 15.129", "Si 3.075 3.565 15.763", "C 4.614 0.900 7.616", "Si -0.002 1.789 8.207", "C -0.002 1.789 10.091", "Si 1.536 2.677 10.726", "C 1.536 2.677 12.617", "Si -0.003 1.789 13.245", "C -0.003 1.789 15.129", "Si 4.614 0.900 15.763", "H -0.002 3.566 6.517", "H 1.537 0.900 6.517", "H 3.075 3.566 6.517", "H 4.614 0.900 6.517", "C -0.003 3.565 17.654", "Si 1.536 4.454 18.282", "C 1.536 4.454 20.166", "Si -0.003 0.011 20.800", "C -0.002 0.011 22.691", "Si 1.537 4.453 23.319", "C 1.537 4.453 25.203", "Si -0.002 3.565 25.838", "C -0.001 3.564 27.730", "Si 1.538 4.453 28.356", "C 1.538 4.452 30.233", "Si 0.000 0.010 30.877", "C 1.536 0.900 17.654", "Si 3.075 1.788 18.282", "C 3.075 1.788 20.166", "Si -1.541 2.677 20.800", "C -1.541 2.676 22.691", "Si 3.075 1.788 23.319", "C 3.076 1.788 25.203", "Si 1.537 0.899 25.838", "C 1.538 0.899 27.730", "Si 3.077 1.787 28.355", "C 3.077 1.787 30.232", "Si -1.539 2.675 30.877", "C 3.075 3.565 17.654", "Si -1.542 4.454 18.281", "C -1.541 4.454 20.166", "Si 3.075 0.011 20.800", "C 3.075 0.011 22.691", "Si -1.541 4.453 23.319", "C -1.541 4.453 25.203", "Si 3.076 3.565 25.838", "C 3.076 3.564 27.730", "Si -1.540 4.453 28.356", "C -1.539 4.452 30.233", "Si 3.077 0.010 30.877", "C 4.614 0.900 17.654", "Si -0.003 1.788 18.282", "C -0.003 1.788 20.166", "Si 1.536 2.677 20.801", "C 1.536 2.676 22.691", "Si -0.002 1.788 23.319", "C -0.002 1.788 25.203", "Si 4.615 0.899 25.838", "C 4.615 0.899 27.730", "Si -0.001 1.787 28.355", "C 0.000 1.787 30.232", "Si 1.538 2.675 30.877", "Ti 0.002 0.009 35.308", "Ti 3.081 3.563 37.697", "Ti -1.539 4.452 32.931", "C -1.536 4.451 36.610", "C 3.080 3.563 34.055", "Ti -1.537 2.675 35.308", "Ti 4.619 0.898 37.697", "Ti 0.000 1.787 32.931", "C 0.003 1.786 36.610", "C 4.619 0.898 34.055", "Ti 3.080 0.009 35.308", "Ti 0.003 3.563 37.697", "Ti 1.539 4.452 32.931", "C 1.542 4.451 36.610", "C 0.002 3.563 34.055", "Ti 1.541 2.675 35.308", "Ti 1.542 0.898 37.697", "Ti 3.078 1.787 32.931", "C 3.080 1.786 36.610", "C 1.541 0.898 34.055", "Ti 3.086 3.561 41.746", "Si 0.005 0.009 39.733", "C -1.529 4.449 42.856", "Ti 0.011 0.006 44.130", "Ti -1.525 4.447 46.520", "Si 0.014 0.005 48.549", "C 3.089 3.560 45.419", "Ti 4.625 0.896 41.746", "Si -1.534 2.674 39.733", "C 0.010 1.784 42.856", "Ti -1.528 2.672 44.130", "Ti 0.014 1.782 46.520", "Si -1.525 2.670 48.549", "C 4.628 0.894 45.419", "Ti 0.008 3.561 41.746", "Si 3.082 0.009 39.733", "C 1.548 4.449 42.856", "Ti 3.088 0.006 44.130", "Ti 1.553 4.447 46.520", "Si 3.092 0.005 48.549", "C 0.011 3.560 45.419", "Ti 1.547 0.896 41.746", "Si 1.544 2.674 39.733", "C 3.087 1.784 42.856", "Ti 1.550 2.672 44.130", "Ti 3.092 1.782 46.520", "Si 1.553 2.670 48.549", "C 1.550 0.894 45.419", "H 0.014 0.005 50.035", "H -1.525 2.670 50.035", "H 3.092 0.005 50.035", "H 1.552 2.670 50.035"], "doped": ["C -0.002 3.566 7.496", "Si 1.537 4.454 8.087", "C 1.539 4.453 9.971", "Si 0.000 0.011 10.605", "C 0.002 0.011 12.496", "Si 1.541 4.453 13.123", "C 1.543 4.452 15.008", "Si 0.004 3.563 15.642", "C 1.537 0.900 7.496", "Si 3.075 1.789 8.086", "C 3.077 1.788 9.970", "Si -1.539 2.676 10.605", "C -1.537 2.676 12.496", "Si 3.080 1.787 13.123", "C 3.082 1.787 15.008", "Si 1.543 0.898 15.642", "C 3.075 3.566 7.496", "Si -1.541 4.454 8.086", "C -1.539 4.453 9.970", "Si 3.078 0.011 10.605", "C 3.080 0.011 12.496", "Si -1.537 4.453 13.123", "C -1.535 4.452 15.008", "Si 3.082 3.563 15.642", "C 4.614 0.900 7.496", "Si -0.002 1.789 8.086", "C 0.000 1.788 9.970", "Si 1.539 2.676 10.605", "C 1.541 2.676 12.496", "Si 0.002 1.787 13.123", "C 0.004 1.787 15.008", "Si 4.621 0.898 15.642", "H -0.002 3.566 6.396", "H 1.537 0.900 6.396", "H 3.075 3.566 6.396", "H 4.614 0.900 6.396", "C 0.006 3.563 17.532", "Si 1.545 4.451 18.160", "C 1.546 4.451 20.044", "Si 0.007 0.009 20.678", "C 0.008 0.008 22.569", "Si 1.547 4.450 23.196", "C 1.548 4.450 25.081", "Si 0.008 3.563 25.715", "C 0.007 3.563 27.606", "Si 1.549 4.446 28.225", "C 1.550 4.443 30.099", "Si -0.015 0.022 30.752", "C 1.545 0.898 17.532", "Si 3.084 1.786 18.160", "C 3.085 1.785 20.044", "Si -1.531 2.674 20.678", "C -1.530 2.673 22.569", "Si 3.086 1.785 23.196", "C 3.087 1.785 25.081", "Si 1.549 0.894 25.715", "C 1.549 0.892 27.606", "Si 3.085 1.786 28.225", "C 3.084 1.787 30.098", "Si -1.528 2.642 30.751", "C 3.084 3.563 17.532", "Si -1.533 4.451 18.160", "C -1.531 4.451 20.044", "Si 3.085 0.009 20.678", "C 3.086 0.008 22.569", "Si -1.530 4.450 23.195", "C -1.529 4.450 25.078", "Si 3.089 3.563 25.715", "C 3.091 3.563 27.606", "Si -1.529 4.449 28.252", "C -1.528 4.449 30.149", "Si 3.114 0.022 30.751", "C 4.622 0.898 17.532", "Si 0.006 1.786 18.160", "C 0.007 1.786 20.044", "Si 1.546 2.674 20.678", "C 1.547 2.674 22.569", "Si 0.009 1.785 23.196", "C 0.010 1.785 25.081", "Si 4.626 0.896 25.714", "C 4.627 0.896 27.606", "Si 0.013 1.786 28.225", "C 0.016 1.787 30.098", "Si 1.550 2.672 30.787", "Ti 0.016 0.004 35.308", "Ti 3.091 3.561 37.699", "Sc -1.528 4.449 32.805", "C -1.528 4.449 36.598", "C 3.055 3.540 34.059", "Ti -1.528 2.676 35.307", "Ti 4.628 0.895 37.695", "Ti 0.021 1.789 32.940", "C 0.008 1.781 36.611", "C 4.628 0.895 34.038", "Ti 3.085 0.005 35.307", "Ti 0.008 3.562 37.699", "Ti 1.550 4.438 32.939", "C 1.550 4.453 36.611", "C 0.047 3.540 34.058", "Ti 1.549 2.672 35.325", "Ti 1.550 0.893 37.699", "Ti 3.077 1.790 32.939", "C 3.092 1.781 36.611", "C 1.551 0.935 34.060", "Ti 3.090 3.559 41.750", "Si 0.007 0.009 39.734", "C -1.526 4.448 42.859", "Ti 0.013 0.005 44.131", "Ti -1.525 4.447 46.520", "Si 0.014 0.005 48.549", "C 3.090 3.559 45.421", "Ti 4.629 0.894 41.752", "Si -1.526 2.670 39.733", "C 0.013 1.783 42.860", "Ti -1.526 2.671 44.131", "Ti 0.014 1.782 46.520", "Si -1.525 2.670 48.549", "C 4.629 0.894 45.421", "Ti 0.012 3.560 41.751", "Si 3.091 0.007 39.733", "C 1.551 4.448 42.860", "Ti 3.090 0.006 44.131", "Ti 1.553 4.447 46.520", "Si 3.092 0.005 48.549", "C 0.013 3.559 45.421", "Ti 1.551 0.895 41.750", "Si 1.548 2.673 39.733", "C 3.090 1.783 42.859", "Ti 1.552 2.671 44.131", "Ti 3.092 1.782 46.520", "Si 1.553 2.670 48.549", "C 1.552 0.894 45.421", "H 0.014 0.005 50.035", "H -1.525 2.670 50.035", "H 3.092 0.005 50.035", "H 1.552 2.670 50.035"]}, "notes_on_the_results": {"warnings": ["The clean cell has a built-in field, so its band edges are followed to the boundary, and in r²SCAN its barriers change by 0.02 eV for each Å by which that is placed differently.", "In r²SCAN Sc lies lower inside Ti₃SiC₂ than on any site that was found at the interface."]}, "run_times": ["r²SCAN relaxation in our DFT code, 9 runs (136 atoms): 79 to 389 s each on 16 vCPUs (AMD EPYC).", "search of the dopant's sites with the learned potential PET-MAD (136 atoms): 151 s on 16 vCPUs (AMD EPYC).", "r²SCAN single point in our DFT code, 10 runs (136 atoms): 86 to 394 s each on 16 vCPUs (AMD EPYC).", "HSE06 single point in our DFT code, 6 runs (136 atoms): 186 to 308 s each on 32 vCPUs (AMD EPYC).", "r²SCAN relaxation in our DFT code, 3 runs (544 atoms): 137 to 469 s each on 32 vCPUs (AMD EPYC).", "r²SCAN single point in our DFT code, 3 runs (544 atoms): 354 to 764 s each on 32 vCPUs (AMD EPYC).", "r²SCAN band edges of a bulk crystal in our DFT code, 2 runs (8 atoms): 7 s each on 16 vCPUs (AMD EPYC).", "HSE06 band edges of a bulk crystal in our DFT code (8 atoms): 13 s on 16 vCPUs (AMD EPYC)."]}